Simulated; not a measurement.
{"formula": "ScZr2Ga", "space_group": "P4/mmm", "property": "magnetic moments under pressure", "method": {"name": "r²SCAN, from cells of slightly less and more volume with the shape and atoms relaxed, at 0 K", "program": "dft", "known_error": "In our tests of r²SCAN on three strongly magnetic metals, the net moment's fall with pressure was within 12% of the measured one in two of them, but three times too small in YFe₂, and in 29 crystals whose d ln m/d ln V was 1 or more, another meta-GGA found no magnetic order in half, and typically differed by a factor of two in the rest."}, "caution": "The crystal's structure or ground state is in some doubt; see the notes after the results.", "values": {"log_moment_slope_with_log_volume": 9.54, "hydrostatic_bulk_modulus_GPa": 87.4}, "structure": {"cell": {"a": 4.332, "c": 4.361}, "sites": [["Sc", "1a", 0, 0, 0], ["Zr", "2e", 0, 0.5, 0.5], ["Ga", "1c", 0.5, 0.5, 0]], "relaxed_in": "r²SCAN", "starting_structure": "a calculated one from the Alexandria database"}, "ground_state": {"method": "r²SCAN", "program": "dft", "energy_above_hull_meV_per_atom": 83, "magnetic_order": "antiferromagnetic", "kind_of_order_is_decided_in_this_method": false}, "notes_on_the_results": {"notes": ["With 2% less and more volume (steps of 0.02 in ln V), and the shape and atoms relaxed, in the same magnetic order, the pressure changes by +1.81 and −1.69 GPa, which is a bulk modulus of 87.4 GPa. Each 1% of volume changes a by 0.31% and c by 0.39%.", "The integral of the spin density's size, which is 0.21 μB per atom, changes by −21.31% when squeezed and by +16.86% when stretched, so d ln m/d ln V is 9.54.", "The remaining notes are on the crystal's structure and ground state.", "The magnetic order is undecided, since the lowest states are too close to rank with confidence. DFT often gives a metal weak moments that the real one lacks, so this one's may not be real."]}, "run_times": {"this_property": ["r²SCAN relaxation in a fixed cell, 5 runs (8 atoms, 512 k-points, spin-polarised, 1 step): 20 to 32 s each on 16 vCPUs (Intel Xeon), summing to 2.0 min."]}}